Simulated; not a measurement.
{"material": "amorphous SiO₂/largely crystalline HfO₂ with an oxide layer of 50% P and 50% V, at 10.9×10¹⁴ cations/cm²", "family": "thinner and thicker dipole layers between amorphous silica and largely crystalline hafnia", "design": {"dopant": "P", "codopant": "V", "share": 50, "cations": 12}, "added_cations_1e14_per_cm2": {"P": 5.44, "V": 5.44}, "method": "Learned potentials made this structure. NEP89 quenched the two films, and PET-MAD relaxed them, and then, with every mass set to 25 u, melted the middle of the stack at 5000 K, held it at 3200 K for 4.5 ps, cooled it to 1400 K in 9 ps and then to 100 K, and relaxed it. r²SCAN at 500 eV (PAW, Γ point, dipole correction) then relaxed it for up to 12 steps, towards 0.12 eV/Å. Atoms tagged 0 stayed where the potentials put them, and those tagged 2 moved as one body. The undoped stacks' and crystalline oxides' values were calculated beforehand in the DFT code, with the same PAW files. A threshold shift is the vacuum step of a blank, which is the same stack with a layer of HfO₂, less this stack's. In trials with P alone, at eight cations a cell, no chain of bonds joined the silica to the hafnia in 3 of 16 cells. The shift of such a cell is that of two separate faces with the oxide between them, and not of a bonded gate stack. The blank's layer has as many cations as this one. What HSE06 adds to the blank is taken from a blank with eight. No cell was tested for whether bonds still join the silica to the hafnia.", "check_against_measurements": "At this dose the method failed its check. With La, Al and Y, mean shifts from the blank were 0.37 V off, where predicting no shift gives 0.29, though the three came out in the measured order. From the stack with no layer, which wasn't the check's zero, they were 0.20 V off. The measured values were interpolated or scaled from other doses, and the other elements and quantities are unchecked at this one. No measured shift was compared for P. No measured shift was compared for V.", "limits": "There is no silicon channel, gate metal or fixed charge, and the layer was put at the interface by hand. The potentials have no explicit long-range electrostatics. PET-MAD's energies favour large dipoles more than r²SCAN's do, so it probably exaggerates differences between layers. The slab's free faces can set its gap. The melt's height is fixed by an assumed volume for each oxide, which the added thickness mostly repeats.", "note": "This is one small glass. Its step scatters from glass to glass by 0.6 to 1.2 V, depending on the layer, so only the mean of many is a prediction. A state's shares are as the DFT code divides it among the atoms, and another division would give other shares.", "zero_of_the_shifts": "The blank only adds HfO₂ to HfO₂, which should shift nothing, yet its vacuum step lies 0.41 ± 0.05 V from that of the stack with no layer, for an unknown cause. So the zero of these shifts is unsure by about that much, and those from the blank were mostly more negative than the measured ones.", "r2SCAN": {"vacuum_step_hafnia_less_silica_eV": 0.023, "slab_gap_eV": 1.053, "highest_filled_state_shares": {"Si": 0.0, "O": 0.96, "Hf": 0.04, "V": 0.0, "P": 0.0}, "lowest_empty_state_shares": {"Si": 0.0, "O": 0.23, "Hf": 0.0, "V": 0.76, "P": 0.01}, "threshold_shift_V": -1.71, "largest_force_left_eV_per_angstrom": 0.086, "dopants": {"P": {"effective_coordination_number": 3.94, "oxygen_bond_angstrom": 1.534, "share_of_its_oxygens_on_Si": 0.13, "share_of_its_oxygens_on_Hf": 0.57}, "V": {"effective_coordination_number": 3.72, "oxygen_bond_angstrom": 1.705, "share_of_its_oxygens_on_Si": 0.05, "share_of_its_oxygens_on_Hf": 0.5}}, "Si_O_Si_bridges": 45, "oxygens_on_one_Si": 6, "O_O_bonds": 0}, "structure_from_the_learned_potentials": {"cell_angstrom": [10.5, 10.5, 32.0], "elements": "Si O Si O O O O O O Si O O O O Si Si O Si O Si O O O O Si O Si Si O O Si O O Si Si Si O O O Si O Si O O O Si Si Si Si O O O O O O O O O O O Si Si O O Si O O Si O O O O Hf O O O O O O O O O O O Hf Hf Hf O Hf O O O O O Hf Hf O O Hf O Hf O O O Hf O O O O Hf Hf O O Hf O O O O Hf Hf O O Hf Hf O O Hf O O Hf O O O Hf Hf O O O Hf O Hf O Hf O O O O O O V O O O O P O O O O O V O V O O O V P V P O O O O O O O P O V O O O O P P", "tags": "111010101100101011100001100001100000100110101101111001101110001000011100111121222112111212221112212122221211222122212111211211122111122112212222111111111111111111111111111111111111111111", "positions_angstrom": [[6.829, 8.942, 10.992], [0.066, 1.106, 10.645], [2.747, 8.58, 11.555], [9.895, 1.526, 6.279], [6.422, 2.75, 12.34], [2.95, 8.216, 5.557], [4.76, 0.76, 11.737], [3.954, 6.67, 8.982], [9.05, 2.524, 12.257], [10.316, 1.508, 12.265], [7.539, 0.433, 5.511], [5.524, 9.154, 5.482], [2.834, 6.977, 11.699], [8.316, 4.594, 7.923], [10.404, 8.218, 11.574], [4.426, 3.384, 8.805], [3.68, 2.897, 12.601], [7.218, 4.453, 9.082], [1.89, 4.633, 11.979], [0.412, 2.685, 6.822], [1.203, 8.597, 7.468], [1.874, 0.763, 8.446], [1.94, 2.366, 6.406], [6.953, 5.78, 9.97], [7.109, 6.129, 11.531], [10.326, 4.081, 6.257], [7.068, 9.426, 5.952], [8.041, 10.284, 8.552], [0.317, 2.795, 8.451], [5.608, 8.437, 10.083], [2.223, 3.081, 11.923], [9.375, 7.399, 7.502], [2.1, 6.208, 7.051], [9.219, 7.242, 5.885], [4.06, 9.236, 6.212], [2.875, 1.327, 7.256], [4.038, 9.294, 16.497], [3.12, 4.274, 8.476], [8.546, 5.795, 5.56], [7.821, 3.36, 11.737], [3.835, 9.135, 12.643], [1.636, 7.568, 6.278], [9.464, 8.633, 12.781], [5.764, 4.244, 8.452], [7.719, 3.31, 10.12], [4.961, 2.4, 11.778], [8.265, 1.59, 6.388], [4.279, 8.237, 9.198], [1.592, 6.009, 11.27], [4.784, 2.942, 10.301], [7.663, 7.641, 11.426], [0.289, 7.352, 5.352], [3.415, 0.221, 6.213], [0.225, 6.627, 11.814], [3.139, 9.001, 10.056], [9.588, 9.929, 8.216], [7.978, 4.928, 12.196], [7.645, 10.043, 10.12], [10.089, 0.462, 13.416], [7.849, 1.303, 7.966], [10.303, 8.498, 8.266], [2.657, 5.803, 8.526], [1.509, 5.928, 9.649], [7.112, 9.356, 7.584], [8.732, 4.411, 6.379], [4.313, 8.902, 7.763], [8.168, 8.371, 5.351], [1.048, 1.75, 9.494], [2.165, 2.546, 10.384], [10.277, 8.26, 9.908], [4.19, 2.051, 7.902], [7.878, 3.098, 5.886], [2.406, 2.165, 22.516], [6.09, 0.811, 16.286], [4.297, 1.231, 23.005], [8.272, 5.642, 22.832], [0.724, 4.27, 26.648], [4.186, 6.056, 23.023], [4.226, 4.27, 26.648], [0.725, 9.519, 26.649], [9.477, 1.861, 24.639], [5.464, 6.802, 20.778], [1.885, 5.398, 15.916], [7.726, 9.518, 26.648], [10.199, 0.507, 21.466], [7.476, 2.638, 20.133], [5.367, 7.684, 22.523], [4.227, 9.519, 26.648], [2.477, 5.804, 22.004], [5.976, 9.836, 24.829], [5.974, 1.863, 24.639], [9.477, 9.836, 24.828], [7.332, 1.72, 18.308], [9.295, 5.499, 15.892], [0.731, 9.544, 18.046], [2.475, 8.368, 26.219], [4.222, 7.079, 26.586], [5.157, 4.234, 14.282], [9.477, 3.119, 26.221], [5.101, 7.891, 18.264], [4.226, 5.704, 25.118], [7.728, 4.27, 26.649], [7.728, 7.077, 26.589], [4.227, 1.829, 26.596], [8.816, 7.569, 22.021], [2.476, 4.588, 24.83], [4.266, 9.207, 21.982], [0.866, 10.266, 20.042], [9.477, 4.583, 24.826], [5.976, 3.119, 26.222], [9.477, 8.368, 26.22], [9.451, 2.756, 17.14], [0.726, 7.077, 26.593], [4.228, 0.457, 25.123], [2.47, 7.114, 24.635], [8.878, 3.895, 20.486], [0.727, 1.828, 26.594], [8.572, 1.199, 20.673], [0.248, 4.228, 16.755], [9.698, 4.402, 22.18], [2.478, 1.866, 24.641], [5.733, 1.262, 20.68], [9.571, 9.515, 14.666], [2.476, 3.121, 26.223], [0.353, 2.536, 22.185], [1.911, 7.73, 21.759], [6.644, 6.822, 19.237], [5.977, 4.586, 24.831], [5.977, 7.112, 24.637], [2.435, 9.473, 21.303], [7.188, 8.325, 22.655], [0.797, 5.366, 22.999], [8.084, 7.61, 20.16], [7.727, 0.454, 25.121], [0.726, 5.706, 25.119], [2.954, 3.846, 21.815], [3.035, 1.164, 20.654], [7.726, 1.827, 26.591], [0.728, 0.456, 25.122], [0.356, 9.146, 16.11], [7.728, 5.703, 25.119], [9.479, 7.112, 24.637], [5.976, 8.369, 26.219], [2.477, 9.84, 24.832], [2.841, 7.32, 17.126], [0.079, 5.277, 18.441], [4.003, 6.533, 15.04], [10.174, 6.12, 20.813], [2.863, 9.043, 18.804], [5.464, 5.753, 14.191], [4.406, 3.082, 19.085], [1.982, 5.836, 19.944], [4.469, 0.578, 18.217], [4.8, 0.234, 14.233], [8.17, 6.535, 15.964], [5.98, 3.383, 16.76], [9.776, 9.255, 22.129], [1.133, 2.3, 12.754], [8.536, 0.43, 15.755], [8.482, 7.844, 15.278], [4.566, 0.548, 16.294], [6.646, 3.076, 22.093], [5.262, 4.117, 17.939], [1.103, 2.613, 15.595], [9.537, 0.128, 18.164], [7.307, 0.616, 22.96], [8.636, 1.252, 17.27], [4.926, 10.2, 12.856], [4.381, 1.446, 19.661], [0.561, 6.257, 19.531], [4.104, 5.279, 17.197], [6.497, 4.742, 18.987], [3.503, 2.023, 16.18], [6.296, 9.548, 12.462], [1.845, 3.207, 17.777], [1.719, 0.719, 17.289], [1.283, 9.096, 11.879], [2.003, 2.104, 16.719], [1.486, 0.224, 22.63], [6.036, 1.645, 22.732], [6.924, 5.958, 15.133], [5.768, 6.209, 12.497], [7.63, 6.728, 17.364], [0.446, 7.673, 18.94], [3.8, 8.444, 17.768], [3.172, 6.055, 16.255]]}, "structure_after_r2SCAN": {"cell_angstrom": [10.5, 10.5, 32.0], "elements": "Si O Si O O O O O O Si O O O O Si Si O Si O Si O O O O Si O Si Si O O Si O O Si Si Si O O O Si O Si O O O Si Si Si Si O O O O O O O O O O O Si Si O O Si O O Si O O O O Hf O O O O O O O O O O O Hf Hf Hf O Hf O O O O O Hf Hf O O Hf O Hf O O O Hf O O O O Hf Hf O O Hf O O O O Hf Hf O O Hf Hf O O Hf O O Hf O O O Hf Hf O O O Hf O Hf O Hf O O O O O O V O O O O P O O O O O V O V O O O V P V P O O O O O O O P O V O O O O P P", "tags": "111010101100101011100001100001100000100110101101111001101110001000011100111121222112111212221112212122221211222122212111211211122111122112212222111111111111111111111111111111111111111111", "positions_angstrom": [[6.835, 8.951, 10.976], [0.037, 1.122, 10.59], [2.75, 8.578, 11.556], [9.895, 1.526, 6.279], [6.44, 2.713, 12.327], [2.95, 8.216, 5.557], [4.798, 0.751, 11.563], [3.954, 6.67, 8.982], [9.112, 2.664, 12.193], [10.291, 1.557, 12.188], [7.539, 0.433, 5.511], [5.524, 9.154, 5.482], [2.841, 6.98, 11.72], [8.316, 4.594, 7.923], [10.417, 8.21, 11.553], [4.426, 3.384, 8.805], [3.69, 2.82, 12.599], [7.216, 4.461, 9.058], [1.93, 4.612, 11.974], [0.412, 2.685, 6.822], [1.203, 8.597, 7.468], [1.874, 0.763, 8.446], [1.94, 2.366, 6.406], [7.031, 5.849, 9.852], [7.068, 6.147, 11.423], [10.326, 4.081, 6.257], [7.068, 9.426, 5.952], [8.041, 10.284, 8.552], [0.317, 2.795, 8.451], [5.611, 8.455, 10.066], [2.245, 3.053, 11.912], [9.375, 7.399, 7.502], [2.1, 6.208, 7.051], [9.219, 7.242, 5.885], [4.06, 9.236, 6.212], [2.875, 1.327, 7.256], [4.295, 9.573, 16.198], [3.12, 4.274, 8.476], [8.546, 5.795, 5.56], [7.802, 3.393, 11.717], [3.843, 9.184, 12.61], [1.636, 7.568, 6.278], [9.438, 8.658, 12.702], [5.764, 4.244, 8.452], [7.674, 3.322, 10.106], [4.976, 2.39, 11.752], [8.265, 1.59, 6.388], [4.278, 8.236, 9.196], [1.612, 5.997, 11.285], [4.776, 3.02, 10.317], [7.643, 7.646, 11.425], [0.289, 7.352, 5.352], [3.415, 0.221, 6.213], [0.243, 6.622, 11.819], [3.129, 8.987, 10.05], [9.588, 9.929, 8.216], [7.903, 4.964, 12.147], [7.652, 10.056, 10.116], [9.973, 0.513, 13.298], [7.849, 1.303, 7.966], [10.303, 8.498, 8.266], [2.657, 5.803, 8.526], [1.523, 5.925, 9.661], [7.112, 9.356, 7.584], [8.732, 4.411, 6.379], [4.313, 8.902, 7.763], [8.168, 8.371, 5.351], [1.054, 1.756, 9.481], [2.181, 2.538, 10.364], [10.288, 8.241, 9.893], [4.19, 2.051, 7.902], [7.878, 3.098, 5.886], [2.671, 2.474, 22.168], [6.175, 1.41, 15.86], [4.591, 1.566, 22.634], [8.54, 5.956, 22.484], [1.017, 4.592, 26.286], [4.471, 6.354, 22.677], [4.518, 4.592, 26.286], [1.018, 9.841, 26.287], [9.77, 2.183, 24.277], [5.604, 7.144, 20.466], [2.002, 5.676, 15.737], [8.018, 9.84, 26.286], [10.458, 0.821, 21.141], [7.76, 2.983, 19.833], [5.609, 8.028, 22.219], [4.52, 9.841, 26.286], [2.79, 6.069, 21.635], [6.269, 10.158, 24.467], [6.267, 2.185, 24.277], [9.77, 10.158, 24.466], [7.501, 1.932, 18.037], [9.348, 5.59, 15.562], [0.956, 9.799, 17.784], [2.768, 8.69, 25.857], [4.515, 7.4, 26.224], [5.1, 4.317, 14.162], [9.769, 3.441, 25.859], [5.331, 8.154, 17.945], [4.519, 6.026, 24.756], [8.021, 4.591, 26.287], [8.021, 7.399, 26.227], [4.52, 2.151, 26.234], [9.065, 7.865, 21.653], [2.768, 4.91, 24.468], [4.527, 9.563, 21.665], [1.134, 10.589, 19.712], [9.77, 4.905, 24.464], [6.269, 3.44, 25.86], [9.77, 8.69, 25.858], [9.58, 2.934, 16.741], [1.019, 7.399, 26.231], [4.52, 0.779, 24.761], [2.763, 7.436, 24.273], [9.187, 4.199, 20.155], [1.02, 2.15, 26.232], [8.846, 1.522, 20.332], [0.357, 4.447, 16.486], [9.98, 4.703, 21.877], [2.77, 2.188, 24.278], [6.0, 1.633, 20.354], [9.574, 9.573, 14.58], [2.769, 3.442, 25.861], [0.636, 2.835, 21.833], [2.224, 7.985, 21.343], [6.814, 7.069, 18.981], [6.27, 4.908, 24.468], [6.27, 7.434, 24.275], [2.697, 9.758, 20.982], [7.439, 8.644, 22.245], [1.109, 5.64, 22.632], [8.322, 7.845, 19.771], [8.02, 0.776, 24.759], [1.018, 6.028, 24.757], [3.278, 4.12, 21.435], [3.311, 1.436, 20.3], [8.019, 2.149, 26.229], [1.02, 0.778, 24.76], [0.477, 9.291, 15.889], [8.021, 6.025, 24.757], [9.772, 7.433, 24.275], [6.269, 8.691, 25.857], [2.77, 10.162, 24.469], [3.042, 7.628, 16.849], [0.222, 5.577, 18.111], [4.111, 6.736, 14.781], [10.432, 6.408, 20.502], [3.118, 9.349, 18.509], [5.456, 5.817, 13.955], [4.548, 3.315, 18.668], [2.2, 6.047, 19.564], [4.786, 0.785, 17.914], [4.824, 0.427, 14.055], [8.176, 6.559, 15.684], [6.342, 3.826, 16.542], [10.048, 9.538, 21.731], [1.153, 2.239, 12.701], [8.501, 0.464, 15.622], [8.479, 7.952, 15.198], [4.727, 0.911, 16.065], [6.971, 3.408, 21.762], [5.494, 4.443, 17.703], [1.342, 2.936, 15.302], [9.771, 0.4, 17.92], [7.592, 0.941, 22.593], [8.774, 1.434, 17.019], [4.936, 10.255, 12.749], [4.656, 1.729, 19.336], [0.787, 6.514, 19.207], [4.252, 5.53, 16.955], [6.619, 4.952, 18.921], [3.697, 2.394, 16.003], [6.3, 9.565, 12.436], [1.877, 3.354, 17.589], [1.946, 0.913, 16.854], [1.286, 9.097, 11.871], [2.161, 2.366, 16.455], [1.752, 0.527, 22.298], [6.325, 1.982, 22.402], [7.006, 6.067, 14.715], [5.629, 6.162, 12.22], [7.553, 6.577, 17.057], [0.696, 7.94, 18.641], [4.044, 8.744, 17.463], [3.306, 6.316, 16.046]]}, "run_times": ["melt and quench of 2 cells with the learned potential PET-MAD, 64 runs (186 atoms): 2,482 to 6,458 s each on 4 vCPUs (AMD EPYC, Intel Xeon).", "r²SCAN relaxation, 127 runs (186 atoms): 178 to 1,046 s each on 16 vCPUs (AMD EPYC, Intel Xeon).", "HSE06 single point, 4 runs (186 atoms): 775 to 1,343 s each on 16 vCPUs (AMD EPYC, Intel Xeon)."]}